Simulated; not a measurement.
{"formula": "Cs2PdH2", "space_group": "I4/mmm", "property": "refractive index and optical absorption", "method": {"name": "r²SCAN+rVV10 by independent particles, moved to HSE06's gap, without excitons, local fields, phonons or spin–orbit coupling", "program": "dft", "known_error": "In our tests on 54 crystals with direct gaps over 1.2 eV, it missed the refractive index measured below the gap by 3% on average, while Abbe numbers were about a quarter too high, and absorption near the edge was often only half the measured."}, "notes": ["The onsets share the error of HSE06's gap. In our tests on nine compounds of Pd, Pt or Ir without moments, none an oxide, fluoride or chloride, HSE06 missed the measured gap by 0.3 eV on average, either way.", "Coordinates of k are in the reciprocal axes of the conventional cell.", "The remaining notes are on the crystal's structure and ground state.", "The gap in r²SCAN+rVV10 is typically 20 to 30% too narrow, by our tests."], "structure": {"cell": {"a": 4.422, "c": 13.177}, "sites": [["Cs", "4e", 0, 0, 0.3606], ["Pd", "2a", 0, 0, 0], ["H", "4e", 0, 0, 0.1279]], "relaxed_in": "r²SCAN+rVV10", "starting_structure": "a calculated one, made by putting other elements into a structure from the Materials Project or the Crystallography Open Database and relaxing it with the learned potential PET-OMat"}, "values": {"refractive_index_at_long_wavelengths": 2.19, "electronic_permittivity": 4.81, "refractive_index_at_589_nm": 2.84, "refractive_index_at_589_nm_by_polarisation": {"across c": 3.13, "along c": 2.14}, "birefringence_at_long_wavelengths": 0.258, "birefringence_at_589_nm": 0.993, "abbe_number": null, "onset_of_direct_absorption_at_1_per_μm_eV": 2.11, "onset_above_band_gap_eV": 0.05, "onset_of_direct_absorption_at_10_per_μm_eV": 2.24, "direct_absorption_at_589_nm_per_μm": 0, "efficiency_of_an_ideal_solar_cell_0.5_μm_thick_by_direct_absorption_percent": 19.8}, "ground_state": {"method": "r²SCAN+rVV10", "program": "dft", "energy_above_hull_meV_per_atom": 0, "magnetic_order": "none"}, "notes_on_the_results": {"notes": ["Every transition is moved up by 0.51 eV, which makes the least direct gap 2.11 eV, as in HSE06. The band gap in HSE06 is 2.06 eV, and without phonons nothing is absorbed between the two.", "The transition across r²SCAN+rVV10's least direct gap, at a point near k = (0.46, 0, 0), is allowed: its Kane energy 2|p|²/m is 1.53 eV, as a mean over polarisations (2.3 across c and 0.00 along c).", "Some polarisation reaches 1 per μm at 2.11 eV, and at 3.08 eV all of them do, a spread of 0.97 eV. By axis, it is first reached at 2.11 eV across c and 3.08 eV along c.", "Up to 9 eV, the mean ε₂, smoothed by 0.1 eV, has peaks of 4.8 at 3.3 eV, 3.5 at 5.3 eV and 2.2 at 7.6 eV.", "The mean index rises by 0.0024 from 656 to 486 nm, for an Abbe number of 783.2, which doesn't count, since the crystal absorbs at or near those wavelengths.", "Sunlight (AM1.5G) offers 13.3 mA/cm² above the band gap of 2.06 eV, of which a film 500 nm thick on a mirror, with no reflection at its front, absorbs 12.2 by direct transitions. With only the radiative loss of a perfect absorber with that gap, a film's efficiency would be 19.8%."]}, "run_times": {"this_property": ["HSE06 single point with band energies (5 atoms, 75 k-points, bands at 4 k-points): 4 s on 16 vCPUs (AMD EPYC).", "r²SCAN+rVV10 single point with independent-particle optics (5 atoms, 147 k-points, 48 bands, k·p interpolation between the k-points): 26 s on 4 vCPUs (Intel Xeon).", "r²SCAN+rVV10 single point with independent-particle optics (5 atoms, 147 k-points, 1 k-point for the optics, 15 empty bands): 13 s on 4 vCPUs (Intel Xeon).", "Together these used 3.7 vCPU-minutes."]}}